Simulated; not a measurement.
{"property": "adsorption energy", "adsorbate": "SiPh(OMe)3", "adsorbate_name": "trimethoxy(phenyl)silane", "adsorbate_formula": "C9H14O3Si", "surface": "α-cristobalite SiO₂(101) with 4.9 single silanols per nm²", "series": ["Adsorption of SiPh(OMe)3 on hydroxylated crystalline oxides, changing the oxide", "Adsorption of SiPh(OMe)3 on the metals, nitrides and oxides that meet in selective deposition, changing the surface"], "definition": "The energy of the slab with one adsorbate, less those of the relaxed clean slab and the free adsorbate, so that a negative one means binding. It has no zero-point, thermal or spin–orbit term.", "method": "Plane-wave PAW DFT, with a dipole correction and Gaussian smearing of 0.01 eV, extrapolated to none. r²SCAN+rVV10 relaxed the slabs at a cutoff of 570 eV with the Γ point. rev-vdW-DF2, RPBE-D3, HSE06-D3 and ωB97M-V are self-consistent single points on those structures, at 510 eV (570 for ωB97M-V). D3 is the dftd3 library's, with zero damping for RPBE and Becke–Johnson damping for HSE06. The free adsorbate is in a box, at Γ, relaxed from a conformer that the learned potential OrbMol chose. The DFT code's cutoffs are the middle of a smooth edge, and its single points have its search for lower electronic states. The slab's runs have no spin, and that with the adsorbate was tested for a magnetic state.", "slab": "The slab was cut from the bulk crystal, with two sheets of tetrahedra. Its lowest layers are held at the bulk's places, and their cut bonds are capped with H. Its top was annealed with the learned potential PET-MAD-S 1.6, and r²SCAN+rVV10 then chose among several forms. Its cell has 64 O, 32 Si and 16 H, and one adsorbate on one side, which is 0.61 per nm².", "search": "The learned potential PET-MAD with D3 and another learned potential proposed poses from 240 starts and 58 further moves. DFT took a few steps in 10 trials, and went on to relax 5. The search was for the whole molecule, and didn't look for its reactions, whose products may lie much lower. Starts were put in contact, so a barrier may lie between the gas and a structure here.", "known_errors": "Against 14 measured energies of small molecules on hydroxylated silica, r²SCAN+rVV10 failed our check. It missed them by 0.51 eV on average (95% of their mean), mostly binding too strongly, and changes between like cases by 0.30 eV (326%). The other methods' errors in the energies were 83% in rev-vdW-DF2, 78% in RPBE-D3, 101% in HSE06-D3 and 93% in ωB97M-V. All but one of those cases set a powder against the best site of a small patch of glass, which has deep hollows and strained Si. They leave out additions across a Si–O bond, by a rule made after the first results. On quartz, the one crystal, r²SCAN+rVV10's error was 5%. None of those adsorbates had Si. In 76 adsorptions of molecules on silicon and, less often, its oxide and nitride, mostly weak ones, the mean differences from our values corrected to CCSD(T) were 8% (0.05 eV) for r²SCAN+rVV10, 10% for rev-vdW-DF2, 12% for ωB97M-V, 15% for RPBE-D3 and 17% for HSE06-D3. In 70 random cases, two searches that were at least as thorough as this one differed by over 0.05 eV in five (by up to 1.2 eV, or about 50%), and in a sixth only one of them found a minimum with the molecule whole. So a lower structure is missed in a few per cent or more. In 25 cases, 1.3 to 2 times the area moved the energy by 0.02 eV on average (1%), and 0.19 at most. In 27 cases on nine crystalline faces, a slab half as thick again moved it by 0.01 eV on average (1%) and 0.08 at most, but on rutile TiO₂(110) the thickness moved it by up to 0.3 eV (12%).", "adsorption_energy_eV": {"r²SCAN+rVV10": -1.12, "rev-vdW-DF2": -1.01, "RPBE-D3": -0.97, "HSE06-D3": -1.16, "ωB97M-V": -1.13}, "agreement": "The 5 functionals agree on the sign. They span 0.19 eV, or 17% of r²SCAN+rVV10's value.", "log10_of_the_desorption_rate_per_s": {"about": "Only an estimate, which takes the binding energy for the barrier. Its prefactor of 1e16 per second is assumed, and could be off by two or three powers of ten. Each 0.1 eV of error in the energy is about another, and r²SCAN+rVV10 mostly binds too strongly, so the true rate is probably higher, and may lie outside the range. A reaction may come first.", "150 °C": {"r²SCAN+rVV10": 3, "range_over_the_functionals": [2, 4]}, "300 °C": {"r²SCAN+rVV10": 6, "range_over_the_functionals": [6, 7]}}, "in_r²SCAN+rVV10": {"geometry": {"about": "A bond here is a distance within 0.4 Å of the sum of two covalent radii, or 0.3 Å with H.", "binding": "No atom of it is within bonding distance of the surface. It accepts 3 hydrogen bonds.", "hydrogen_bonds_ang": [{"surface O–H···O": 1.73}, {"surface O–H···O": 1.78}, {"surface O–H···O": 2.07}], "height_of_its_lowest_C_over_the_outermost_O_ang": 1.2, "its_most_changed_bonds_free_and_adsorbed_ang": {"C–O": [[1.42, 1.438], [1.419, 1.435], [1.422, 1.437]], "Si–O": [[1.629, 1.639], [1.626, 1.629], [1.637, 1.635]]}, "largest_move_in_the_slab_but_for_H_ang": {"O": 0.39}, "shortest_distance_to_its_periodic_images_ang": 6.54}, "parts_of_the_energy_eV": {"straining_the_slab": 0.31, "straining_the_adsorbate": 0.17, "joining_the_two_in_those_shapes": -1.6}, "rVV10's_term_within_the_whole_eV": -0.41, "bader_charges_e": {"net_on_the_adsorbate's_atoms": 0.07, "at_its_closest_bonds_before_and_after": {"surface H (which had bonds to 1 O)": [0.62, 0.65], "adsorbate O (which had bonds to 1 C and 1 Si)": [-1.41, -1.42]}}, "dipole_of_the_free_adsorbate_debye": 0.9, "shift_of_the_vacuum_level_on_adsorption_eV": -0.99, "other_relaxed_structures": [{"binding": "No atom of it is within bonding distance of the surface. It accepts 2 hydrogen bonds.", "energy_from_the_same_zero_eV": -1.12}, {"binding": "No atom of it is within bonding distance of the surface, and it has no ordinary hydrogen bond.", "energy_from_the_same_zero_eV": -0.78}], "structure": {"about": "In Å, from the slab's nearest atom, with z along the outward normal.", "cell_ang": [[12.857, 0.0, 0.0], [-2.052, 12.692, 0.0], [0.0, 0.0, 32.0]], "adsorbate": ["Si -2.01 0.88 1.79", "C -1.51 -0.51 4.20", "C -1.71 -0.83 5.54", "C -2.73 -0.21 6.25", "C -3.55 0.72 5.62", "C -3.34 1.03 4.28", "C -2.32 0.42 3.55", "H -0.70 -1.01 3.66", "H -1.07 -1.55 6.03", "H -2.90 -0.46 7.29", "H -4.35 1.20 6.17", "H -3.98 1.77 3.80", "C -4.59 0.75 0.94", "O -3.37 1.48 1.09", "H -5.30 1.05 1.72", "H -5.02 0.98 -0.04", "H -4.43 -0.33 1.01", "C 0.32 2.11 2.25", "O -0.96 2.11 1.59", "H 0.23 1.70 3.26", "H 0.66 3.14 2.30", "H 1.04 1.53 1.67", "C -1.74 -1.78 1.03", "O -1.36 -0.40 1.00", "H -0.84 -2.38 1.14", "H -2.41 -1.98 1.88", "H -2.24 -2.04 0.10"], "nearest_atoms_of_the_slab": ["H 0.00 0.00 0.00", "H -3.19 2.92 0.06", "H -0.27 3.32 0.05", "O -3.56 -0.94 -1.68", "O 0.46 3.90 -0.19", "O 0.70 0.22 -0.65", "O -3.10 3.52 -0.70", "O -5.05 -2.65 -0.30", "O -4.77 2.39 -2.52", "O -7.23 2.27 -1.64", "O -1.06 -0.78 -2.45", "H 3.28 0.28 -0.05", "O -2.43 -4.23 -2.11", "O -6.15 -1.08 -2.09", "H -4.98 -3.61 -0.27", "Si -4.83 -1.95 -1.75", "Si -3.25 2.80 -2.15", "Si -2.53 -0.14 -2.63", "O -2.41 1.41 -2.18", "O 0.15 -4.10 -1.66", "Si -6.23 3.04 -2.65", "Si 0.49 -0.39 -2.13", "O -8.71 0.67 -0.22", "Si -1.11 -5.10 -1.75", "O -1.46 -5.80 -0.32"]}}, "orbital_levels_from_the_vacuum_eV": {"about": "A thin slab's edges differ from a thick crystal's, and may be those of either face. An empty level within 1.2 eV of the vacuum is left out.", "r²SCAN+rVV10": {"clean_slab_over_the_whole_zone": {"highest_filled": -8.31, "lowest_empty": -1.59}, "free_adsorbate": {"highest_filled": -6.49, "lowest_empty": -1.35}, "with_the_adsorbate_on_the_mesh": {"highest_filled": -6.71, "lowest_empty": -1.63, "shares_of_those_on_the_adsorbate": [1.0, 0.99]}}, "HSE06": {"clean_slab_over_the_whole_zone": {"highest_filled": -9.17, "lowest_empty": -1.4}, "free_adsorbate": {"highest_filled": -6.94}, "with_the_adsorbate_on_the_mesh": {"highest_filled": -7.13, "lowest_empty": -1.31, "shares_of_those_on_the_adsorbate": [1.0, 0.99]}}}, "runs_below": "They are those on the slab with its adsorbate, and any that ran out of memory. The references' had like inputs, and are left out with their warnings. The first steps were stopped after six on purpose, which the DFT code can call a failure.", "run_times": ["relaxations with a learned potential, and not DFT (139 atoms): 80 s on one shared H100.", "search for poses with the learned potential PET-MAD-S 1.6.0 and D3 (139 atoms): 2,095 s on 16 vCPUs (AMD EPYC).", "r²SCAN+rVV10 first steps from several poses in the DFT code, 3 runs (139 atoms): 258 to 615 s each on 8 vCPUs (AMD EPYC).", "r²SCAN+rVV10 relaxation, 5 runs (139 atoms): 109 to 433 s each on 8 vCPUs (AMD EPYC).", "run in the DFT code that needed more memory, 3 runs: 98 to 135 s each on 8 vCPUs (AMD EPYC, Intel Xeon).", "r²SCAN+rVV10 single point, 3 runs (139 atoms): 119 to 165 s each on 16 vCPUs (AMD EPYC).", "rev-vdW-DF2 and RPBE single points (139 atoms): 49 s on 8 vCPUs (AMD EPYC).", "HSE06 single point (139 atoms): 15 s on one H200.", "ωB97M-V single point (139 atoms): 22 s on one H200."]}